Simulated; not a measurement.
{"material": "AlN with Ca on 25% of the cation sites and Ti on 25% of the cation sites, stress-free", "wanted": "its permittivity, stiffness and piezoelectric constants", "series": ["AlN with 12 X on cation sites and 12 Ti on cation sites, in a cell of 48 formula units, stress-free: the element X changes", "AlN with n Ca on cation sites and n Ti on cation sites, in a cell of 48 formula units, stress-free: the number n changes", "AlN with 12 Ca on cation sites and 12 X on cation sites, in a cell of 48 formula units, stress-free: the element X changes"], "method": "Plane-wave PAW DFT in our DFT code, at 0 K, in a neutral periodic cell of 48 formula units, Al24Ca12Ti12N48, with a smooth cutoff centred at 570 eV (510 in HSE06). Structures were searched with the learned potential PET-MAD, and relaxed on the forces of r²SCAN+rVV10. The cations are in one fixed quasi-random arrangement. The cell's a and c are relaxed, and it keeps its hexagonal shape. Values in r²SCAN, PBEsol, LDA and HSE06 are each relaxed again in that functional, on its own lattice. Gaps are between the last filled and the first empty level on four k-points that include Γ, after a search for lower electronic states. Optical permittivities and Born charges are by perturbation theory, on k-points that our DFT code refines. The ions' harmonic response, the stiffness and the Berry phases are by finite differences on the k-point (¼, ¼, ¼), and in HSE06 on those four points.", "definitions": "Permittivities are relative and at fixed strain, stiffnesses are at fixed field, and piezoelectric constants are the proper ones. All are those of one domain, with no part from moving walls, hopping defects or a change of phase. Axis 3 is c, from a cation to the anion that it bonds along c, and the tensors are averaged about it. d33f = e33/C33 and e31f = e31 − e33·C13/C33 are a clamped film's, kt² = e33²/(e33² + ε₀·ε33·C33), and the sound speed is the longitudinal one at open circuit. The effective polar frequency is that at which one vibration with all the Born charges' strength would give the ions' part of the permittivity. The shifts are means along axis 3, for a field or a strain along it, and linearity is tested only there. Coordinations are Hoppe's effective ones.", "known_errors": ["Mean errors of r²SCAN+rVV10 against measurements at room temperature, with marks that were set beforehand: undoped wurtzites' stiffness, 5% on 15 values (mark 10%); undoped wurtzites' piezoelectric constants, 17% on 6 values (mark 20%); undoped wurtzites' static permittivity, 8% on 5 values (mark 15%); AlScN's stiffness, 5% on 14 values (mark 10%) and 8% on 6 changes with doping (mark 50%); AlScN's piezoelectric constants e, 10% on 11 values (mark 20%) and 22% on 2 changes with doping (mark 50%); AlScN's piezoelectric constants d, 13% on 7 values (mark 30%); d33 in wurtzite alloys other than AlScN, 57% on 4 values (mark 30%), which misses; their gain in d33, 37% on 6 changes with doping (mark 50%); AlN alloys' coupling, 36% on 7 values (mark 30%) and 65% on 2 changes with doping (mark 50%), which misses; AlN alloys' sound speed, 6% on 5 values (mark 7%) and 20% on 3 changes with doping (mark 50%); AlN alloys' static permittivity, 19% on 8 values (mark 20%); wurtzites' optical permittivity, 12% on 11 values (mark 10%) and 37% on 5 changes with doping (mark 50%), which misses.", "For AlN and its alloys alone, the sizes were off by these amounts: static permittivity −35 to +15% (9 values); constants e −13 to +24% (14 values); constants d −22 to +28% (9 values); coupling −4 to +94% (7 values); stiffness −16 to +14% (19 values); optical permittivity −6 to −3% (3 values).", "Most alloys' measured values are films' or resonators', and laboratories differ by up to about half, so that error may not all be the method's. Strained films, GaN's piezoelectric constants and hosts other than AlN, GaN and ZnO weren't checked against measurements.", "Against denser k-meshes, in three alloys, the semilocal permittivities, stiffnesses and e33 moved by 0.2% at most, and the shears' e by under 2%.", "In 8 polar cells VASP, along our DFT code's patterns of shifts, differed on average by 12.6% in the ions' part of ε33, 1.2% in e33 and 0.3% in C33.", "In 12 nitride alloys, the standard deviation between two or three quasi-random arrangements was 0 to 8% in e33, 1 to 12% in d33f and 0 to 5% in ε33."], "phases": {"wurtzite": {"static_permittivity_33": {"r²SCAN+rVV10": 13.4, "r²SCAN": 13.46, "PBEsol": 14.48, "LDA": 14.26, "HSE06": 13.25}, "static_permittivity_11": {"r²SCAN+rVV10": 10.98, "r²SCAN": 11.03, "PBEsol": 11.69, "LDA": 11.49, "HSE06": 10.73}, "optical_permittivity_33": {"r²SCAN+rVV10": 5.61, "r²SCAN": 5.57, "PBEsol": 6.18, "LDA": 6.17, "HSE06": 5.22}, "optical_permittivity_11": {"r²SCAN+rVV10": 5.49, "r²SCAN": 5.46, "PBEsol": 6.01, "LDA": 6.01, "HSE06": 5.1}, "e33_C_per_m2": {"r²SCAN+rVV10": 1.81, "r²SCAN": 1.73, "PBEsol": 1.94, "LDA": 2.07, "HSE06": 1.73}, "e31_C_per_m2": {"r²SCAN+rVV10": -0.54, "r²SCAN": -0.52, "PBEsol": -0.57, "LDA": -0.6, "HSE06": -0.51}, "e15_C_per_m2": {"r²SCAN+rVV10": -0.28, "r²SCAN": -0.26, "PBEsol": -0.29, "LDA": -0.31, "HSE06": -0.26}, "d33_pm_per_V": {"r²SCAN+rVV10": 17.0, "r²SCAN": 15.8, "PBEsol": 21.5, "LDA": 23.5, "HSE06": 15.7}, "d31_pm_per_V": {"r²SCAN+rVV10": -6.6, "r²SCAN": -6.1, "PBEsol": -8.2, "LDA": -8.9, "HSE06": -6.0}, "d15_pm_per_V": {"r²SCAN+rVV10": -3.6, "r²SCAN": -3.4, "PBEsol": -4.0, "LDA": -4.1, "HSE06": -3.2}, "d33f_pm_per_V": {"r²SCAN+rVV10": 9.24, "r²SCAN": 8.77, "PBEsol": 10.95, "LDA": 11.46, "HSE06": 8.77}, "e31f_C_per_m2": {"r²SCAN+rVV10": -1.61, "r²SCAN": -1.51, "PBEsol": -1.81, "LDA": -2.0, "HSE06": -1.51}, "thickness_coupling_kt2_percent": {"r²SCAN+rVV10": 12.3, "r²SCAN": 11.3, "PBEsol": 14.2, "LDA": 15.8, "HSE06": 11.5}, "C33_GPa": {"r²SCAN+rVV10": 195, "r²SCAN": 197, "PBEsol": 177, "LDA": 181, "HSE06": 198}, "C11_GPa": {"r²SCAN+rVV10": 248, "r²SCAN": 247, "PBEsol": 236, "LDA": 248, "HSE06": 251}, "C12_GPa": {"r²SCAN+rVV10": 133, "r²SCAN": 129, "PBEsol": 129, "LDA": 139, "HSE06": 130}, "C13_GPa": {"r²SCAN+rVV10": 115, "r²SCAN": 113, "PBEsol": 113, "LDA": 122, "HSE06": 114}, "C44_GPa": {"r²SCAN+rVV10": 78, "r²SCAN": 78, "PBEsol": 73, "LDA": 76, "HSE06": 80}, "sound_speed_along_c_km_per_s": {"r²SCAN+rVV10": 8.17, "r²SCAN": 8.17, "PBEsol": 7.85, "LDA": 7.91, "HSE06": 8.18}, "gap_eV": {"r²SCAN+rVV10": 1.65, "r²SCAN": 1.66, "PBEsol": 1.4, "LDA": 1.36, "HSE06": 2.6}, "lattice_constants_A": {"r²SCAN+rVV10": [3.334, 5.116], "r²SCAN": [3.338, 5.133], "PBEsol": [3.337, 5.098], "LDA": [3.311, 5.042], "HSE06": [3.334, 5.124]}, "what_explains_them_in_r²SCAN+rVV10": {"c_over_a": 1.535, "mean_u": 0.3945, "least_and_most_buckling_of_a_column_A": [0.11, 0.77], "volume_per_cation_site_A3": 24.63, "density_g_per_cm3": 3.337, "by_element": {"Al": {"coordination": 3.9, "bond_A": 1.908, "bader_charge_e": 2.49, "born_charge_11_33_e": [2.73, 2.84], "shift_against_N_pm_per_MV_per_cm": 0.33, "shift_against_N_pm_per_percent_of_strain": 0.89}, "Ca": {"coordination": 4.1, "bond_A": 2.31, "bader_charge_e": 1.45, "born_charge_11_33_e": [2.23, 2.32], "shift_against_N_pm_per_MV_per_cm": 0.54, "shift_against_N_pm_per_percent_of_strain": 2.28}, "Ti": {"coordination": 3.7, "bond_A": 1.916, "bader_charge_e": 2.0, "born_charge_11_33_e": [3.45, 3.44], "shift_against_N_pm_per_MV_per_cm": 0.29, "shift_against_N_pm_per_percent_of_strain": 1.31}, "N": {"coordination": 3.2, "bond_A": 1.927, "bader_charge_e": -2.1, "born_charge_11_33_e": [-2.79, -2.86]}}, "largest_shear_stress_that_the_held_shape_leaves_GPa": 2.5, "effective_polar_frequency_11_33_per_cm": [553, 473], "ions'_part_of_the_permittivity_33": {"linear": 7.79, "between fields of ±1 MV/cm": 7.79}, "with_the_ions_clamped": {"e33_C_per_m2": -0.62, "C33_GPa": 335}, "ions'_part_of_e33_C_per_m2": {"linear": 2.43, "between strains of ±0.5%": 2.42}}}}, "changes": {"from": "AlN, stress-free", "the wurtzite phase's static permittivity along c": {"r²SCAN+rVV10": 4.25, "r²SCAN": 4.29, "PBEsol": 4.69, "LDA": 4.73, "HSE06": 4.1, "methods_agree_on_the_sign": "yes"}, "the wurtzite phase's e33, in C/m²": {"r²SCAN+rVV10": 0.3, "r²SCAN": 0.27, "PBEsol": 0.35, "LDA": 0.43, "HSE06": 0.2, "methods_agree_on_the_sign": "yes"}, "the wurtzite phase's d33 with its plane clamped, in pm/V": {"r²SCAN+rVV10": 5.32, "r²SCAN": 4.96, "PBEsol": 6.47, "LDA": 7.03, "HSE06": 4.75, "methods_agree_on_the_sign": "yes"}, "the wurtzite phase's thickness coupling kt², in %": {"r²SCAN+rVV10": 5.5, "r²SCAN": 4.9, "PBEsol": 6.6, "LDA": 7.9, "HSE06": 4.4, "methods_agree_on_the_sign": "yes"}, "the wurtzite phase's C33, in GPa": {"r²SCAN+rVV10": -189, "r²SCAN": -187, "PBEsol": -177, "LDA": -190, "HSE06": -183, "methods_agree_on_the_sign": "yes"}}, "r²SCAN+rVV10_structure_of_the_wurtzite_phase": {"cell_A": [[10.002, 0.0, 0.0], [0.0, 11.549, 0.0], [0.0, 0.0, 10.233]], "fractional_positions": {"Al": "0.9936 0.0027 0.9998; 0.1685 0.2441 0.9986; 0.9892 0.0106 0.5015; 0.1541 0.2562 0.5076; 0.9890 0.1773 0.7504; 0.1458 0.4104 0.7448; 0.9833 0.6584 0.2596; 0.9911 0.4973 0.5098; 0.9950 0.6535 0.7415; 0.3363 0.1715 0.2623; 0.5081 0.4177 0.2640; 0.5015 0.2561 0.4984; 0.5087 0.9245 0.2680; 0.5222 0.9109 0.7494; 0.8283 0.2560 0.9874; 0.6741 0.0032 0.5039; 0.8385 0.2489 0.5092; 0.6707 0.1705 0.7446; 0.8310 0.4167 0.7453; 0.6701 0.4953 0.0038; 0.8230 0.9147 0.2705; 0.6751 0.4969 0.5052; 0.8361 0.7482 0.5065; 0.6833 0.6608 0.7476", "Ca": "0.9917 0.1665 0.2324; 0.1657 0.4157 0.2418; 0.1538 0.9222 0.2356; 0.1434 0.9103 0.7513; 0.3497 0.9962 0.9874; 0.3331 0.9987 0.4944; 0.3350 0.1640 0.7304; 0.5110 0.4127 0.7466; 0.3279 0.4944 0.9920; 0.3375 0.6871 0.7425; 0.6972 0.0057 0.0044; 0.8417 0.7581 0.9883", "Ti": "0.9894 0.4950 0.9877; 0.1632 0.7424 0.0168; 0.1476 0.7454 0.4919; 0.5073 0.2550 0.0095; 0.5144 0.7445 0.0088; 0.3389 0.6662 0.2571; 0.3222 0.4929 0.5078; 0.5175 0.7506 0.4999; 0.6632 0.1663 0.2600; 0.8232 0.4172 0.2499; 0.6709 0.6665 0.2579; 0.8376 0.9241 0.7258", "N": "0.9457 0.9856 0.1709; 0.1906 0.2342 0.1772; 0.9957 0.1717 0.4543; 0.1533 0.4239 0.4637; 0.9751 0.0278 0.6796; 0.1354 0.2598 0.6902; 0.9959 0.1675 0.9466; 0.1317 0.4007 0.9411; 0.9651 0.5089 0.1797; 0.1559 0.7128 0.2092; 0.9812 0.6539 0.4433; 0.1279 0.9037 0.4635; 0.9895 0.4953 0.6958; 0.1353 0.7287 0.6664; 0.0254 0.6499 0.9276; 0.1434 0.8997 0.9897; 0.3618 0.0113 0.2349; 0.5036 0.2557 0.2148; 0.3268 0.2025 0.4494; 0.5119 0.4212 0.4531; 0.3542 0.9643 0.7258; 0.5286 0.2381 0.6698; 0.3441 0.1999 0.9495; 0.5229 0.4094 0.9734; 0.3645 0.5146 0.2249; 0.5108 0.7572 0.2112; 0.3375 0.6695 0.4554; 0.5339 0.9040 0.4498; 0.3057 0.4894 0.6880; 0.5459 0.7545 0.6776; 0.3367 0.6936 0.9749; 0.5385 0.8829 0.9343; 0.6662 0.0027 0.2294; 0.8018 0.2671 0.1773; 0.6771 0.1677 0.4450; 0.8339 0.4122 0.4419; 0.6693 0.0073 0.6919; 0.8297 0.2574 0.6958; 0.6686 0.1874 0.9312; 0.8255 0.4171 0.9358; 0.6653 0.5029 0.1992; 0.8266 0.7490 0.2213; 0.6782 0.6597 0.4446; 0.8317 0.9144 0.4589; 0.6961 0.5118 0.6820; 0.8411 0.7430 0.6954; 0.6539 0.6451 0.9358; 0.8685 0.9299 0.8971"}}, "run_times": ["one phase's search with PET-MAD, and its r²SCAN+rVV10 relaxations in our DFT code, 2 runs (96 atoms): 202 to 253 s each on 8 vCPUs (AMD EPYC).", "r²SCAN+rVV10 relaxations and responses to fields and strains, for 1 phase, in our DFT code (96 atoms): 73 s on one H200.", "the phases relaxed again in r²SCAN, in our DFT code, with steps from PET-MAD (96 atoms): 50 s on 8 vCPUs (AMD EPYC).", "r²SCAN relaxations and responses to fields and strains, for 1 phase, in our DFT code (96 atoms): 60 s on one H200.", "the phases relaxed again in PBEsol, in our DFT code, with steps from PET-MAD (96 atoms): 74 s on 8 vCPUs (AMD EPYC).", "PBEsol relaxations and responses to fields and strains, for 1 phase, in our DFT code (96 atoms): 53 s on one H200.", "the phases relaxed again in LDA, in our DFT code, with steps from PET-MAD (96 atoms): 71 s on 8 vCPUs (AMD EPYC).", "LDA relaxations and responses to fields and strains, for 1 phase, in our DFT code (96 atoms): 47 s on one H200.", "HSE06 relaxations and responses to fields and strains, for 1 phase, in our DFT code (96 atoms): 162 s on one H200."]}